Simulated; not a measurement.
{"formula": "Rb3TlPu3Se8", "space_group": "R-3m", "property": "plasma frequency and Fermi velocity", "method": {"name": "r²SCAN+rVV10", "program": "The DFT code and BoltzTraP2 26.3.1", "known_error": "In our tests on 28 metals, its plasma frequencies missed the measured ones by 13% in the median and were mostly too high, most of all in the magnets Fe and FeSn, at 1.7 and 2.6 times the measured."}, "notes": ["BoltzTraP2 interpolated the bands from 146 irreducible k-points. The sums over the Fermi surface are at 300 K, without spin–orbit coupling. The plasma frequency is Drude's, unscreened. All electrons are taken to have one mean free path λ, which isn't calculated. Correlations that make electrons heavier are left out.", "In reality an actinide's 5f bands are much changed by spin–orbit coupling and by correlation, which are left out, so these figures are only a rough guide wherever those bands reach the Fermi level.", "These are the figures of the magnetic order that is given, and can change much with that order.", "The remaining notes are on the crystal's structure and ground state.", "A partly filled 5f shell has several states in r²SCAN, and a calculation can end in one that is up to 0.1 eV per atom above the lowest, with another gap and another ranking of the magnetic orders.", "r²SCAN puts the filled 5f levels of plutonium too high and the empty ones too low, which can close a gap, and then makes its magnetic order unreliable.", "r²SCAN+rVV10 can give a metal moments that are too large, or that the real one lacks, and can choose the wrong order."], "caution": "Some of these results are doubtful; see the notes after them.", "values": {"plasma_frequency_eV": 0.87, "rms_fermi_velocity_1e5_m_per_s": 1.26, "resistivity_times_mean_free_path_1e-16_ohm_m2": 170, "lowest_plasma_frequency_eV": 0.17, "highest_plasma_frequency_eV": 1.06, "resistivity_times_mean_free_path_along_best_axis_1e-16_ohm_m2": 115, "resistivity_times_mean_free_path_along_worst_axis_1e-16_ohm_m2": null, "spin_polarisation_of_current_percent": -47}, "structure": {"cell": {"a": 8.438, "c": 23.848}, "sites": [["Rb", "9d", 0.5, 0, 0.5], ["Tl", "3a", 0, 0, 0], ["Pu", "9e", 0.5, 0, 0], ["Se", "6c", 0, 0, 0.2668], ["Se", "18h", 0.1644, 0.8356, 0.6016]], "relaxed_in": "r²SCAN+rVV10", "starting_structure": "a calculated one from the Alexandria database"}, "ground_state": {"method": "r²SCAN+rVV10", "program": "dft", "energy_above_hull_meV_per_atom": 54, "magnetic_order": "ferromagnetic", "kind_of_order_is_decided_in_this_method": false}, "notes_on_the_results": {"notes": ["The plasma frequency is 1.06 eV in the ab plane and 0.17 along c, with a root mean square of 0.87.", "The resistivity times λ is 115 × 10⁻¹⁶ Ω m² in the ab plane and 3600 along c, with a harmonic mean of 170. A product of over 999 isn't given as a value, since it is only rough, and the k-mesh's noise can make it far too low.", "The mean plasma frequency is 0.45 eV for the majority spin and 0.75 eV for the minority spin, which add in squares. In these sums the two spins have 0.57 and 0.03 states per eV and atom, with root-mean-square velocities of 0.66 and 5.20 × 10⁵ m/s. With one relaxation time, the current's spin polarisation is 47%, in favour of the minority spin.", "A plasma frequency under 0.2 eV may be mostly the k-mesh's noise.", "The remaining notes are on the crystal's structure and ground state.", "The ground state's moments on plutonium are the spins alone, without the orbital moments that spin–orbit coupling brings. The real moments on plutonium, and their order, may be quite different, or they may vanish.", "The magnetic order is undecided, since the lowest states are too close to rank with confidence.", "Spin–orbit coupling takes the ground state's density of states at the Fermi level from 0.64 to 0.84 per eV per atom. So large a change may come from a sharp peak, and is then unreliable."]}, "run_times": {"this_property": ["r²SCAN+rVV10 single point with band energies, 5 runs (15 atoms, 6×6×6 k-mesh, spin-polarised): from 2.2 min (bands at 28 k-points) to 10 min (bands at 320 k-points) on 16 vCPUs (Intel Xeon), summing to 30 min.", "BoltzTraP2, band interpolation and Boltzmann transport, 3 runs (15 atoms, 8 bands): from 3 s (28 irreducible k-points) to 3 s (146 irreducible k-points) on 4 vCPUs (AMD EPYC), summing to 9 s.", "Together these used 8.0 vCPU-hours."]}}